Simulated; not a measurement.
{"formula": "CrCl2", "space_group": "Pnnm", "property": "relaxed structure and ground state", "method": {"name": "r²SCAN", "program": "dft", "in_general": "The crystal is relaxed with density functional theory in a plane-wave PAW code, using r²SCAN, a meta-GGA functional, with spin. DFT starts from a learned potential's guess (PET-MAD or PET-OMat) where that lies near the starting structure, and from the starting structure too where the guess goes far. A few collinear magnetic orders are tried wherever a moment survives, and the relaxation keeps the starting symmetry unless such an order lowers it. All this is at 0 K, for perfectly ordered crystals, without zero-point energy, spin–orbit coupling, a Hubbard U or long-range dispersion forces."}, "values": {"volume_Å3_per_atom": 23.19, "density_g_per_cm3": 2.93, "formation_energy_eV_per_atom": -1.404, "cohesive_energy_eV_per_atom": 3.43, "band_gap_eV": 1.51, "least_direct_gap_eV": 1.55, "magnetic_order": "antiferromagnetic", "net_spin_moment_μB_per_formula_unit": 0.0, "largest_atomic_spin_moment_μB": 3.4}, "structure": {"cell": {"a": 6.038, "b": 6.685, "c": 3.447}, "sites": [["Cr", "2a", 0, 0, 0], ["Cl", "4g", 0.2777, 0.3591, 0]], "relaxed_in": "r²SCAN", "starting_structure": "a measured one from the Crystallography Open Database", "before_relaxation": {"space_group": "Pnnm", "cell": {"a": 5.957, "b": 6.621, "c": 3.48}, "sites": [["Cr", "2a", 0, 0, 0], ["Cl", "4g", 0.27, 0.359, 0]]}}, "measured": ["Measured at an unlisted temperature: a = 5.957 Å, b = 6.621 Å and c = 3.480 Å (Tracy et al., Acta Crystallographica 14, 927, 1961; COD 2310476). The relaxed volume is 1.4% larger. In the measured cell, the relaxed fractional coordinates put every atom within 0.05 Å of its measured place."], "notes_on_the_results": {"notes": ["Relaxed CrCl₂: space group Pnnm, 6 atoms in the primitive cell, 23.19 Å³ per atom, 2.93 g/cm³", "Neighbours: Cr has 6 Cl (4 at 2.38 and 2 at 2.93 Å) [CrCl₆ octahedron, uneven bonds]. Cl has 3 Cr (2 at 2.38 and 1 at 2.93 Å, the nearest two 93° apart). The shortest Cr–Cr distance is 3.45 Å.", "Formation energy: −1.404 eV per atom, from antiferromagnetic bcc Cr (space group Im-3m) and Cl₂ molecules.", "Cohesive energy: 3.43 eV per atom, from free atoms. The elements' own are Cr 3.49, Cl 1.30. The calculated values leave out spin–orbit coupling, which lowers the cohesive energy of this crystal by 0.02 eV per atom, to 3.41. That estimate has only the changes in the elements' own cohesive energies.", "Magnetism: antiferromagnetic, with no net moment. Spins are opposed in all of the Cr–Cr pairs at 3.45 Å and in half at 4.82 Å. The spins form (111) layers 1.4 Å apart, two up and two down. The moments within atomic spheres, whose radii are about 0.4 of each atom's shortest bond and so grow with it, are Cr ±3.40 μB.", "This is the lowest state found from 13 collinear starts. On the structure relaxed from parallel spins, rougher runs with fewer k-points give the states these energies in meV per Cr, by the share of Cr–Cr pairs that are opposed: this order (all at 3.49 Å, half at 4.82 Å, all at 6.05 Å and all at 6.65 Å), −6.1; all at 3.49 Å, half at 4.82 Å, all at 6.05 Å and half at 6.65 Å, −5.9; all at 3.49 Å, half at 4.82 Å, half at 6.05 Å and half at 6.65 Å, −5.6; all at 3.49 Å, half at 4.82 Å, none at 6.05 Å and none at 6.65 Å, −5.5; parallel, 0. With each relaxed and with the full k-points, this state lies 8.9 meV per Cr below parallel spins. The list leaves out further states, from −5.4 up.", "Band gap (r²SCAN): 1.51 eV, indirect. The least direct gap is 1.55 eV. That is in the zone of the magnetic cell, which is twice as large as the crystal's primitive cell and folds its bands."]}, "run_times": {"this_calculation": ["r²SCAN single point, 18 runs (spin-polarised): from 4 s (6 atoms, 60 k-points) to 13 s (24 atoms, 15 k-points, light settings) on 4 vCPUs (AMD EPYC), summing to 1.7 min.", "r²SCAN single point, 2 runs (24 atoms, spin-polarised, light settings): 6 s (20 k-points) and 11 s (18 k-points) on 16 vCPUs (Intel Xeon).", "r²SCAN relaxation (6 atoms, 60 k-points, spin-polarised, 8 steps): 9 s on 4 vCPUs (AMD EPYC).", "r²SCAN relaxation, 6 runs (spin-polarised): from 6 s (6 atoms, 324 k-points, 2 steps) to 24 s (12 atoms, 162 k-points, 2 steps) on 16 vCPUs, summing to 83 s.", "r²SCAN single point with band energies, 2 runs (12 atoms, 162 k-points, spin-polarised): 27 s (bands at 34 k-points) and 32 s (bands at 54 k-points) on 16 vCPUs (Intel Xeon).", "Together these used 50 vCPU-minutes."]}}